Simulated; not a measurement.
{"material": "amorphous Ta₀.₆Si₀.₄O₁.₄N₀.₆ on 4H-SiC", "family": "amorphous insulators on GaN and silicon carbide", "design": {"channel": "4H-SiC", "host": "Ta", "guest": "Si", "share": 0.4, "nitrogen": 0.3}, "what": "one periodic stack of amorphous Ta₀.₆Si₀.₄O₁.₄N₀.₆ and 4H-SiC(0001), with two interfaces", "formula": "Ta21C120H24N25O55Si134", "method": "Quenched from the melt with the learned potential PET-MAD, and partly relaxed in r²SCAN with the channel's inner planes held. The barriers use this stack's line-up, HSE06 edges for the channel, and dielectric-dependent PBE0 edges for the vibrating glass. The channel is two mirrored halves, whose backs are capped with hydrogen and face each other across a gap.", "check_against_measurements": {"summary": "Barriers for holes were compared with 18 photoemission values from three groups, mostly of simple oxides on GaN. A change of insulator within one group's values was 0.63 eV off, against 1.03 eV for predicting no change, but among the metal oxides alone it was hardly better than predicting no change. Barriers for electrons failed the same check (1.6 eV off, no better than no change), and oxynitrides, the interface's own dipole and the other properties are unchecked.", "properties": {"barrier for holes": {"bar": "missed, with an error in a change of 0.63 eV, where 0.5 was allowed and predicting no change gives 1.03", "least_change_taken_as_resolved": "0.65 eV"}}, "failed": {"barrier for electrons": "an error in a change of 1.63 eV, against a bar of 0.50 and 1.60 for predicting no change"}}, "known_limit": "Against 12 measured cases on GaN and SiC, ten of this method's conduction edges were within about 0.8 eV, as often high as low. MgO's was about 3 eV too low, and that of an oxide of Al and Ti 1.5 eV too high. So a change in the barrier for electrons between insulators was no better than predicting none.", "caveats": ["By our own rule, a cell is partly crystallised if its cations' strongest Bragg peak is over half a perfect crystal's. Glassy ones have 0.15 to 0.4 of it, and some lie between.", "The hybrid's gaps of these glasses can miss those of real films by about 2 eV either way. Silica's is 9.9 eV against a measured 8.9 (Afanas'ev and Stesmans, 2000), and MgO's barriers on GaN are 2.3 eV for holes and 0.1 for electrons, against a measured 1.2 and 2.8 (Supardan and colleagues, 2019)."], "quench_ps": 13.8, "partly_crystallised": false, "strongest_bragg_peak_of_the_cations": 0.197, "barriers_ev": {"electrons": 0.057, "holes": 1.297}, "r2scan_gap_at_one_k_point_ev": 2.103, "largest_force_left_ev_angstrom": 1.406, "structure_from_learned_potential": {"lattice_angstrom": [[9.228, 5.328, 0.0], [-9.228, 5.328, 0.0], [0.0, 0.0, 45.662]], "sites_fractional": [["Si", 0.0005, 0.4943, 0.6019], ["Si", 0.1703, 0.8333, 0.599], ["Si", 0.0064, 0.9983, 0.6013], ["Si", 0.1705, 0.3313, 0.5995], ["Si", 0.3365, 0.6655, 0.5989], ["Si", 0.3397, 0.1729, 0.6057], ["Si", 0.5033, 0.5023, 0.5977], ["Si", 0.6683, 0.8352, 0.5998], ["Si", 0.5004, 0.9994, 0.5969], ["Si", 0.6658, 0.3329, 0.6009], ["Si", 0.8382, 0.6697, 0.6003], ["Si", 0.8363, 0.1687, 0.5997], ["C", 0.1671, 0.6637, 0.5873], ["C", 0.3342, 0.0043, 0.5871], ["C", 0.1713, 0.164, 0.5878], ["C", 0.3339, 0.4983, 0.585], ["C", 0.5014, 0.8326, 0.5845], ["C", 0.5003, 0.3325, 0.587], ["C", 0.6724, 0.6698, 0.5858], ["C", 0.8389, 0.0008, 0.5875], ["C", 0.6693, 0.1689, 0.5855], ["C", 0.8352, 0.4998, 0.5879], ["C", 0.0031, 0.8338, 0.5857], ["C", 0.0036, 0.3329, 0.5862], ["Si", 0.1664, 0.6657, 0.5453], ["Si", 0.3329, 0.0018, 0.5454], ["Si", 0.168, 0.1656, 0.5458], ["Si", 0.333, 0.4995, 0.5444], ["Si", 0.5002, 0.8329, 0.5442], ["Si", 0.4991, 0.332, 0.5454], ["Si", 0.6681, 0.6676, 0.5448], ["Si", 0.8347, 0.0, 0.5455], ["Si", 0.6675, 0.1677, 0.5447], ["Si", 0.8335, 0.4998, 0.5457], ["Si", 0.0002, 0.8338, 0.5448], ["Si", 0.0006, 0.3335, 0.5451], ["C", 0.1667, 0.5, 0.5313], ["C", 0.3333, 0.8333, 0.5313], ["C", 0.1667, 1.0, 0.5313], ["C", 0.3333, 0.3333, 0.5313], ["C", 0.5, 0.6667, 0.5313], ["C", 0.5, 0.1667, 0.5313], ["C", 0.6667, 0.5, 0.5313], ["C", 0.8333, 0.8333, 0.5313], ["C", 0.6667, 1.0, 0.5313], ["C", 0.8333, 0.3333, 0.5313], ["C", 0.0, 0.6667, 0.5313], ["C", 0.0, 0.1667, 0.5313], ["Si", 0.1667, 0.5, 0.4899], ["Si", 0.3333, 0.8333, 0.4899], ["Si", 0.1667, 1.0, 0.4899], ["Si", 0.3333, 0.3333, 0.4899], ["Si", 0.5, 0.6667, 0.4899], ["Si", 0.5, 0.1667, 0.4899], ["Si", 0.6667, 0.5, 0.4899], ["Si", 0.8333, 0.8333, 0.4899], ["Si", 0.6667, 1.0, 0.4899], ["Si", 0.8333, 0.3333, 0.4899], ["Si", 0.0, 0.6667, 0.4899], ["Si", 0.0, 0.1667, 0.4899], ["C", 0.1667, 0.6667, 0.4761], ["C", 0.3333, 0.0, 0.4761], ["C", 0.1667, 0.1667, 0.4761], ["C", 0.3333, 0.5, 0.4761], ["C", 0.5, 0.8333, 0.4761], ["C", 0.5, 0.3333, 0.4761], ["C", 0.6667, 0.6667, 0.4761], ["C", 0.8333, 0.0, 0.4761], ["C", 0.6667, 0.1667, 0.4761], ["C", 0.8333, 0.5, 0.4761], ["C", 0.0, 0.8333, 0.4761], ["C", 0.0, 0.3333, 0.4761], ["Si", 0.1667, 0.6667, 0.4347], ["Si", 0.3333, 0.0, 0.4347], ["Si", 0.1667, 0.1667, 0.4347], ["Si", 0.3333, 0.5, 0.4347], ["Si", 0.5, 0.8333, 0.4347], ["Si", 0.5, 0.3333, 0.4347], ["Si", 0.6667, 0.6667, 0.4347], ["Si", 0.8333, 0.0, 0.4347], ["Si", 0.6667, 0.1667, 0.4347], ["Si", 0.8333, 0.5, 0.4347], ["Si", 0.0, 0.8333, 0.4347], ["Si", 0.0, 0.3333, 0.4347], ["C", 1.0, 0.5, 0.4211], ["C", 0.1667, 0.8333, 0.4211], ["C", 0.0, 0.0, 0.4211], ["C", 0.1667, 0.3333, 0.4211], ["C", 0.3333, 0.6667, 0.4211], ["C", 0.3333, 0.1667, 0.4211], ["C", 0.5, 0.5, 0.4211], ["C", 0.6667, 0.8333, 0.4211], ["C", 0.5, 1.0, 0.4211], ["C", 0.6667, 0.3333, 0.4211], ["C", 0.8333, 0.6667, 0.4211], ["C", 0.8333, 0.1667, 0.4211], ["Si", 1.0, 0.5, 0.3796], ["Si", 0.1667, 0.8333, 0.3796], ["Si", 0.0, 0.0, 0.3796], ["Si", 0.1667, 0.3333, 0.3796], ["Si", 0.3333, 0.6667, 0.3796], ["Si", 0.3333, 0.1667, 0.3796], ["Si", 0.5, 0.5, 0.3796], ["Si", 0.6667, 0.8333, 0.3796], ["Si", 0.5, 1.0, 0.3796], ["Si", 0.6667, 0.3333, 0.3796], ["Si", 0.8333, 0.6667, 0.3796], ["Si", 0.8333, 0.1667, 0.3796], ["C", 0.1667, 0.6667, 0.3658], ["C", 0.3333, 0.0, 0.3658], ["C", 0.1667, 0.1667, 0.3658], ["C", 0.3333, 0.5, 0.3658], ["C", 0.5, 0.8333, 0.3658], ["C", 0.5, 0.3333, 0.3658], ["C", 0.6667, 0.6667, 0.3658], ["C", 0.8333, 0.0, 0.3658], ["C", 0.6667, 0.1667, 0.3658], ["C", 0.8333, 0.5, 0.3658], ["C", 0.0, 0.8333, 0.3658], ["C", 0.0, 0.3333, 0.3658], ["H", 0.1667, 0.6667, 0.3423], ["H", 0.3333, 0.0, 0.3423], ["H", 0.1667, 0.1667, 0.3423], ["H", 0.3333, 0.5, 0.3423], ["H", 0.5, 0.8333, 0.3423], ["H", 0.5, 0.3333, 0.3423], ["H", 0.6667, 0.6667, 0.3423], ["H", 0.8333, 0.0, 0.3423], ["H", 0.6667, 0.1667, 0.3423], ["H", 0.8333, 0.5, 0.3423], ["H", 0.0, 0.8333, 0.3423], ["H", 0.0, 0.3333, 0.3423], ["Si", 0.9933, 0.4981, 0.9989], ["Si", 0.1633, 0.8385, 0.9986], ["Si", 0.9967, 0.0004, 0.0002], ["Si", 0.1671, 0.335, 0.9999], ["Si", 0.3311, 0.6618, 0.9976], ["Si", 0.3303, 0.1675, 0.0014], ["Si", 0.4946, 0.5, 0.001], ["Si", 0.6667, 0.8366, 0.0009], ["Si", 0.4966, 0.0007, 0.9994], ["Si", 0.6648, 0.3387, 0.0002], ["Si", 0.8337, 0.6708, 0.0034], ["Si", 0.8327, 0.1664, 0.0005], ["C", 0.1645, 0.6678, 0.0106], ["C", 0.3309, 0.0009, 0.0139], ["C", 0.1636, 0.1671, 0.014], ["C", 0.3306, 0.5003, 0.0147], ["C", 0.4962, 0.8316, 0.0125], ["C", 0.4977, 0.3341, 0.0139], ["C", 0.6634, 0.6675, 0.0144], ["C", 0.8323, 0.0014, 0.015], ["C", 0.6662, 0.1703, 0.0127], ["C", 0.8315, 0.5014, 0.0147], ["C", 0.9996, 0.8365, 0.0147], ["C", 0.9991, 0.3344, 0.013], ["Si", 0.1666, 0.667, 0.0539], ["Si", 0.3327, 0.9998, 0.0551], ["Si", 0.1659, 0.1668, 0.0553], ["Si", 0.3329, 0.5003, 0.0554], ["Si", 0.4988, 0.8325, 0.0546], ["Si", 0.4996, 0.3333, 0.0554], ["Si", 0.6657, 0.6669, 0.0556], ["Si", 0.8335, 0.0004, 0.0557], ["Si", 0.6666, 0.1674, 0.0548], ["Si", 0.8332, 0.4998, 0.0556], ["Si", 0.0006, 0.8344, 0.0556], ["Si", 0.0001, 0.3336, 0.0548], ["C", 0.1667, 0.5, 0.0688], ["C", 0.3333, 0.8333, 0.0688], ["C", 0.1667, 1.0, 0.0688], ["C", 0.3333, 0.3333, 0.0688], ["C", 0.5, 0.6667, 0.0688], ["C", 0.5, 0.1667, 0.0688], ["C", 0.6667, 0.5, 0.0688], ["C", 0.8333, 0.8333, 0.0688], ["C", 0.6667, 1.0, 0.0688], ["C", 0.8333, 0.3333, 0.0688], ["C", 0.0, 0.6667, 0.0688], ["C", 0.0, 0.1667, 0.0688], ["Si", 0.1667, 0.5, 0.1103], ["Si", 0.3333, 0.8333, 0.1103], ["Si", 0.1667, 1.0, 0.1103], ["Si", 0.3333, 0.3333, 0.1103], ["Si", 0.5, 0.6667, 0.1103], ["Si", 0.5, 0.1667, 0.1103], ["Si", 0.6667, 0.5, 0.1103], ["Si", 0.8333, 0.8333, 0.1103], ["Si", 0.6667, 1.0, 0.1103], ["Si", 0.8333, 0.3333, 0.1103], ["Si", 0.0, 0.6667, 0.1103], ["Si", 0.0, 0.1667, 0.1103], ["C", 0.1667, 0.6667, 0.1241], ["C", 0.3333, 0.0, 0.1241], ["C", 0.1667, 0.1667, 0.1241], ["C", 0.3333, 0.5, 0.1241], ["C", 0.5, 0.8333, 0.1241], ["C", 0.5, 0.3333, 0.1241], ["C", 0.6667, 0.6667, 0.1241], ["C", 0.8333, 0.0, 0.1241], ["C", 0.6667, 0.1667, 0.1241], ["C", 0.8333, 0.5, 0.1241], ["C", 0.0, 0.8333, 0.1241], ["C", 0.0, 0.3333, 0.1241], ["Si", 0.1667, 0.6667, 0.1654], ["Si", 0.3333, 0.0, 0.1654], ["Si", 0.1667, 0.1667, 0.1654], ["Si", 0.3333, 0.5, 0.1654], ["Si", 0.5, 0.8333, 0.1654], ["Si", 0.5, 0.3333, 0.1654], ["Si", 0.6667, 0.6667, 0.1654], ["Si", 0.8333, 0.0, 0.1654], ["Si", 0.6667, 0.1667, 0.1654], ["Si", 0.8333, 0.5, 0.1654], ["Si", 0.0, 0.8333, 0.1654], ["Si", 0.0, 0.3333, 0.1654], ["C", 1.0, 0.5, 0.1791], ["C", 0.1667, 0.8333, 0.1791], ["C", 0.0, 0.0, 0.1791], ["C", 0.1667, 0.3333, 0.1791], ["C", 0.3333, 0.6667, 0.1791], ["C", 0.3333, 0.1667, 0.1791], ["C", 0.5, 0.5, 0.1791], ["C", 0.6667, 0.8333, 0.1791], ["C", 0.5, 1.0, 0.1791], ["C", 0.6667, 0.3333, 0.1791], ["C", 0.8333, 0.6667, 0.1791], ["C", 0.8333, 0.1667, 0.1791], ["Si", 1.0, 0.5, 0.2206], ["Si", 0.1667, 0.8333, 0.2206], ["Si", 0.0, 0.0, 0.2206], ["Si", 0.1667, 0.3333, 0.2206], ["Si", 0.3333, 0.6667, 0.2206], ["Si", 0.3333, 0.1667, 0.2206], ["Si", 0.5, 0.5, 0.2206], ["Si", 0.6667, 0.8333, 0.2206], ["Si", 0.5, 1.0, 0.2206], ["Si", 0.6667, 0.3333, 0.2206], ["Si", 0.8333, 0.6667, 0.2206], ["Si", 0.8333, 0.1667, 0.2206], ["C", 0.1667, 0.6667, 0.2344], ["C", 0.3333, 0.0, 0.2344], ["C", 0.1667, 0.1667, 0.2344], ["C", 0.3333, 0.5, 0.2344], ["C", 0.5, 0.8333, 0.2344], ["C", 0.5, 0.3333, 0.2344], ["C", 0.6667, 0.6667, 0.2344], ["C", 0.8333, 0.0, 0.2344], ["C", 0.6667, 0.1667, 0.2344], ["C", 0.8333, 0.5, 0.2344], ["C", 0.0, 0.8333, 0.2344], ["C", 0.0, 0.3333, 0.2344], ["H", 0.1667, 0.6667, 0.2578], ["H", 0.3333, 0.0, 0.2578], ["H", 0.1667, 0.1667, 0.2578], ["H", 0.3333, 0.5, 0.2578], ["H", 0.5, 0.8333, 0.2578], ["H", 0.5, 0.3333, 0.2578], ["H", 0.6667, 0.6667, 0.2578], ["H", 0.8333, 0.0, 0.2578], ["H", 0.6667, 0.1667, 0.2578], ["H", 0.8333, 0.5, 0.2578], ["H", 0.0, 0.8333, 0.2578], ["H", 0.0, 0.3333, 0.2578], ["Ta", 0.8073, 0.1656, 0.8921], ["O", 0.476, 0.8059, 0.7321], ["O", 0.6514, 0.3302, 0.6366], ["O", 0.3285, 0.9288, 0.7106], ["Ta", 0.4763, 0.0035, 0.9238], ["O", 0.5099, 0.5258, 0.6328], ["O", 0.7811, 0.0588, 0.8029], ["O", 0.8174, 0.3572, 0.7598], ["Ta", 0.1712, 0.0333, 0.9403], ["Ta", 0.5476, 0.0303, 0.7137], ["Ta", 0.2613, 0.3059, 0.8825], ["O", 0.08, 0.5387, 0.7673], ["O", 0.6588, 0.8115, 0.7731], ["Si", 0.7544, 0.9923, 0.7709], ["Si", 0.0165, 0.8234, 0.6503], ["N", 0.6596, 0.1851, 0.9136], ["N", 0.5614, 0.4273, 0.7784], ["N", 0.3299, 0.4545, 0.9104], ["Ta", 0.6518, 0.0102, 0.656], ["O", 0.1998, 0.6239, 0.7203], ["O", 0.0922, 0.8225, 0.7487], ["O", 0.6913, 0.8594, 0.9652], ["O", 0.6734, 0.6917, 0.9182], ["O", 0.1341, 0.3268, 0.8556], ["Si", 0.4784, 0.4694, 0.7014], ["O", 0.5087, 0.8882, 0.8142], ["N", 0.9473, 0.341, 0.9087], ["N", 0.7695, 0.5068, 0.9112], ["O", 0.6229, 0.1995, 0.801], ["N", 0.4906, 0.0029, 0.9627], ["O", 0.4297, 0.3341, 0.8586], ["O", 0.504, 0.1202, 0.8517], ["Ta", 0.825, 0.3777, 0.9318], ["O", 0.3179, 0.1521, 0.7497], ["O", 0.8237, 0.6109, 0.8449], ["N", 0.5624, 0.1368, 0.6797], ["N", 0.8273, 0.1647, 0.6369], ["N", 0.4858, 0.4959, 0.9628], ["N", 0.7975, 0.9935, 0.9137], ["Ta", 0.1492, 0.7733, 0.7153], ["O", 0.0376, 0.7958, 0.6843], ["Ta", 0.1655, 0.1886, 0.737], ["Si", 0.2053, 0.5336, 0.7497], ["Si", 0.9113, 0.6657, 0.814], ["N", 0.5258, 0.585, 0.7317], ["N", 0.3527, 0.197, 0.6454], ["O", 0.82, 0.7031, 0.7917], ["Ta", 0.1886, 0.9679, 0.7842], ["N", 0.883, 0.4349, 0.697], ["O", 0.354, 0.6594, 0.6343], ["O", 0.9897, 0.4675, 0.6373], ["Ta", 0.6729, 0.5526, 0.9441], ["O", 0.3147, 0.1658, 0.9651], ["O", 0.0843, 0.0583, 0.7719], ["Si", 0.8331, 0.002, 0.9504], ["O", 0.9999, 0.3243, 0.8031], ["N", 0.8338, 0.2163, 0.85], ["O", 0.5704, 0.2025, 0.7366], ["O", 0.3404, 0.6217, 0.7726], ["Ta", 0.4546, 0.8259, 0.7752], ["O", 0.7387, 0.8455, 0.7109], ["Si", 0.9414, 0.4201, 0.7849], ["Ta", 0.1827, 0.2145, 0.6695], ["O", 0.8834, 0.0641, 0.7466], ["N", 0.4845, 0.6124, 0.6822], ["O", 0.6258, 0.0193, 0.7576], ["N", 0.0424, 0.0784, 0.7027], ["O", 0.8645, 0.6965, 0.6363], ["N", 0.7803, 0.1092, 0.6948], ["O", 0.1879, 0.3497, 0.9642], ["Ta", 0.6646, 0.6171, 0.7626], ["O", 0.1528, 0.8664, 0.9638], ["N", 0.9872, 0.0027, 0.9618], ["N", 0.3412, 0.1319, 0.8072], ["N", 0.5841, 0.3951, 0.6916], ["N", 0.2278, 0.0852, 0.8629], ["O", 0.0821, 0.3272, 0.682], ["Ta", 0.6266, 0.8292, 0.8944], ["O", 0.0261, 0.9822, 0.6392], ["O", 0.6354, 0.9646, 0.867], ["O", 0.9819, 0.0783, 0.8354], ["O", 0.6698, 0.3676, 0.9641], ["Si", 0.4992, 0.6611, 0.6475], ["N", 0.3079, 0.3098, 0.7014], ["Ta", 0.7836, 0.6585, 0.8814], ["O", 0.464, 0.8208, 0.9121], ["Si", 0.3867, 0.1718, 0.8444], ["O", 0.3312, 0.6301, 0.9619], ["N", 0.645, 0.831, 0.6373], ["O", 0.1753, 0.3684, 0.7457], ["Si", 0.5545, 0.741, 0.7095], ["O", 0.5363, 0.8682, 0.6859], ["Si", 0.8587, 0.0199, 0.711], ["Ta", 0.4995, 0.2326, 0.7758], ["O", 0.8293, 0.6715, 0.9673], ["O", 0.1766, 0.3161, 0.6347], ["Si", 0.9887, 0.2386, 0.8338], ["O", 0.6439, 0.7087, 0.8655], ["N", 0.0693, 0.8388, 0.8175], ["O", 0.3349, 0.9068, 0.7728], ["O", 0.302, 0.0016, 0.9155], ["Si", 0.5279, 0.2643, 0.6633], ["Ta", 0.9188, 0.3221, 0.6694], ["Ta", 0.738, 0.4022, 0.7226], ["O", 0.4997, 0.9976, 0.6322], ["Si", 0.3281, 0.4839, 0.9468], ["O", 0.1571, 0.1569, 0.912], ["Ta", 0.0465, 0.9541, 0.8503], ["Ta", 0.6439, 0.0823, 0.83], ["N", 0.9498, 0.8376, 0.8847], ["O", 0.9611, 0.4764, 0.9637], ["O", 0.8336, 0.1483, 0.9643], ["O", 0.1558, 0.8276, 0.6348], ["O", 0.7889, 0.5896, 0.7363], ["O", 0.9206, 0.5229, 0.8078]]}, "structure_after_r2scan": {"lattice_angstrom": [[9.228, 5.328, 0.0], [-9.228, 5.328, 0.0], [0.0, 0.0, 45.662]], "sites_fractional": [["Si", 0.0002, 0.4954, 0.6009], ["Si", 0.1687, 0.8328, 0.5993], ["Si", 0.0034, 0.9966, 0.6007], ["Si", 0.1668, 0.3302, 0.5996], ["Si", 0.3346, 0.6666, 0.5988], ["Si", 0.3383, 0.1742, 0.6051], ["Si", 0.5014, 0.5038, 0.5985], ["Si", 0.6668, 0.8365, 0.6004], ["Si", 0.5009, 0.0007, 0.598], ["Si", 0.6656, 0.3341, 0.5993], ["Si", 0.8369, 0.6685, 0.5998], ["Si", 0.8342, 0.1691, 0.5996], ["C", 0.1667, 0.6651, 0.587], ["C", 0.334, 0.004, 0.5877], ["C", 0.1692, 0.164, 0.5877], ["C", 0.3318, 0.4982, 0.5855], ["C", 0.5006, 0.8338, 0.585], ["C", 0.4993, 0.335, 0.5867], ["C", 0.6708, 0.6705, 0.5864], ["C", 0.8368, 0.0006, 0.5875], ["C", 0.6678, 0.1689, 0.5853], ["C", 0.8348, 0.5002, 0.587], ["C", 0.0021, 0.8328, 0.5853], ["C", 0.0018, 0.3324, 0.5859], ["Si", 0.1664, 0.6659, 0.5452], ["Si", 0.3331, 0.0016, 0.5457], ["Si", 0.1675, 0.1655, 0.5457], ["Si", 0.3325, 0.4993, 0.5447], ["Si", 0.5001, 0.8332, 0.5445], ["Si", 0.4988, 0.3326, 0.5453], ["Si", 0.6678, 0.6676, 0.545], ["Si", 0.8342, 0.9998, 0.5454], ["Si", 0.6671, 0.1672, 0.5446], ["Si", 0.8336, 0.5, 0.5453], ["Si", 0.0002, 0.8336, 0.5447], ["Si", 0.0002, 0.3331, 0.545], ["C", 0.1667, 0.5, 0.5313], ["C", 0.3333, 0.8333, 0.5313], ["C", 0.1667, 1.0, 0.5313], ["C", 0.3333, 0.3333, 0.5313], ["C", 0.5, 0.6667, 0.5313], ["C", 0.5, 0.1667, 0.5313], ["C", 0.6667, 0.5, 0.5313], ["C", 0.8333, 0.8333, 0.5313], ["C", 0.6667, 1.0, 0.5313], ["C", 0.8333, 0.3333, 0.5313], ["C", 0.0, 0.6667, 0.5313], ["C", 0.0, 0.1667, 0.5313], ["Si", 0.1667, 0.5, 0.4899], ["Si", 0.3333, 0.8333, 0.4899], ["Si", 0.1667, 1.0, 0.4899], ["Si", 0.3333, 0.3333, 0.4899], ["Si", 0.5, 0.6667, 0.4899], ["Si", 0.5, 0.1667, 0.4899], ["Si", 0.6667, 0.5, 0.4899], ["Si", 0.8333, 0.8333, 0.4899], ["Si", 0.6667, 1.0, 0.4899], ["Si", 0.8333, 0.3333, 0.4899], ["Si", 0.0, 0.6667, 0.4899], ["Si", 0.0, 0.1667, 0.4899], ["C", 0.1667, 0.6667, 0.4761], ["C", 0.3333, 0.0, 0.4761], ["C", 0.1667, 0.1667, 0.4761], ["C", 0.3333, 0.5, 0.4761], ["C", 0.5, 0.8333, 0.4761], ["C", 0.5, 0.3333, 0.4761], ["C", 0.6667, 0.6667, 0.4761], ["C", 0.8333, 0.0, 0.4761], ["C", 0.6667, 0.1667, 0.4761], ["C", 0.8333, 0.5, 0.4761], ["C", 0.0, 0.8333, 0.4761], ["C", 0.0, 0.3333, 0.4761], ["Si", 0.1667, 0.6667, 0.4347], ["Si", 0.3333, 0.0, 0.4347], ["Si", 0.1667, 0.1667, 0.4347], ["Si", 0.3333, 0.5, 0.4347], ["Si", 0.5, 0.8333, 0.4347], ["Si", 0.5, 0.3333, 0.4347], ["Si", 0.6667, 0.6667, 0.4347], ["Si", 0.8333, 0.0, 0.4347], ["Si", 0.6667, 0.1667, 0.4347], ["Si", 0.8333, 0.5, 0.4347], ["Si", 0.0, 0.8333, 0.4347], ["Si", 0.0, 0.3333, 0.4347], ["C", 1.0, 0.5, 0.4211], ["C", 0.1667, 0.8333, 0.4211], ["C", 0.0, 0.0, 0.4211], ["C", 0.1667, 0.3333, 0.4211], ["C", 0.3333, 0.6667, 0.4211], ["C", 0.3333, 0.1667, 0.4211], ["C", 0.5, 0.5, 0.4211], ["C", 0.6667, 0.8333, 0.4211], ["C", 0.5, 1.0, 0.4211], ["C", 0.6667, 0.3333, 0.4211], ["C", 0.8333, 0.6667, 0.4211], ["C", 0.8333, 0.1667, 0.4211], ["Si", 1.0, 0.5, 0.3796], ["Si", 0.1667, 0.8333, 0.3796], ["Si", 0.0, 0.0, 0.3796], ["Si", 0.1667, 0.3333, 0.3796], ["Si", 0.3333, 0.6667, 0.3796], ["Si", 0.3333, 0.1667, 0.3796], ["Si", 0.5, 0.5, 0.3796], ["Si", 0.6667, 0.8333, 0.3796], ["Si", 0.5, 1.0, 0.3796], ["Si", 0.6667, 0.3333, 0.3796], ["Si", 0.8333, 0.6667, 0.3796], ["Si", 0.8333, 0.1667, 0.3796], ["C", 0.1667, 0.6667, 0.3658], ["C", 0.3333, 0.0, 0.3658], ["C", 0.1667, 0.1667, 0.3658], ["C", 0.3333, 0.5, 0.3658], ["C", 0.5, 0.8333, 0.3658], ["C", 0.5, 0.3333, 0.3658], ["C", 0.6667, 0.6667, 0.3658], ["C", 0.8333, 0.0, 0.3658], ["C", 0.6667, 0.1667, 0.3658], ["C", 0.8333, 0.5, 0.3658], ["C", 0.0, 0.8333, 0.3658], ["C", 0.0, 0.3333, 0.3658], ["H", 0.1667, 0.6667, 0.3423], ["H", 0.3333, 0.0, 0.3423], ["H", 0.1667, 0.1667, 0.3423], ["H", 0.3333, 0.5, 0.3423], ["H", 0.5, 0.8333, 0.3423], ["H", 0.5, 0.3333, 0.3423], ["H", 0.6667, 0.6667, 0.3423], ["H", 0.8333, 0.0, 0.3423], ["H", 0.6667, 0.1667, 0.3423], ["H", 0.8333, 0.5, 0.3423], ["H", 0.0, 0.8333, 0.3423], ["H", 0.0, 0.3333, 0.3423], ["Si", 0.9938, 0.4959, 0.999], ["Si", 0.1633, 0.8361, 0.999], ["Si", 0.9976, 0.9986, 0.0003], ["Si", 0.1678, 0.3341, 0.0], ["Si", 0.3318, 0.6608, 0.9981], ["Si", 0.3302, 0.1653, 0.0013], ["Si", 0.4959, 0.4986, 0.0012], ["Si", 0.667, 0.8348, 0.0011], ["Si", 0.4959, 0.998, 0.9991], ["Si", 0.6651, 0.3358, 0.0003], ["Si", 0.833, 0.6679, 0.0031], ["Si", 0.8331, 0.1641, 0.0005], ["C", 0.1647, 0.666, 0.0108], ["C", 0.3312, 0.9992, 0.014], ["C", 0.1643, 0.166, 0.014], ["C", 0.3315, 0.4992, 0.0149], ["C", 0.4969, 0.8306, 0.0127], ["C", 0.4979, 0.332, 0.0139], ["C", 0.6642, 0.6663, 0.0145], ["C", 0.8328, 0.9999, 0.0151], ["C", 0.6661, 0.1676, 0.0124], ["C", 0.8317, 0.4996, 0.0147], ["C", 0.9989, 0.8338, 0.0146], ["C", 0.9994, 0.3325, 0.0131], ["Si", 0.1665, 0.6667, 0.0539], ["Si", 0.3328, 0.9995, 0.055], ["Si", 0.1659, 0.1665, 0.0552], ["Si", 0.3331, 0.5, 0.0555], ["Si", 0.4989, 0.8323, 0.0545], ["Si", 0.4995, 0.3328, 0.0553], ["Si", 0.6657, 0.6667, 0.0556], ["Si", 0.8337, 0.0001, 0.0556], ["Si", 0.6665, 0.1669, 0.0546], ["Si", 0.8332, 0.4996, 0.0555], ["Si", 0.0002, 0.8338, 0.0555], ["Si", 0.0001, 0.3332, 0.0548], ["C", 0.1667, 0.5, 0.0688], ["C", 0.3333, 0.8333, 0.0688], ["C", 0.1667, 1.0, 0.0688], ["C", 0.3333, 0.3333, 0.0688], ["C", 0.5, 0.6667, 0.0688], ["C", 0.5, 0.1667, 0.0688], ["C", 0.6667, 0.5, 0.0688], ["C", 0.8333, 0.8333, 0.0688], ["C", 0.6667, 1.0, 0.0688], ["C", 0.8333, 0.3333, 0.0688], ["C", 0.0, 0.6667, 0.0688], ["C", 0.0, 0.1667, 0.0688], ["Si", 0.1667, 0.5, 0.1103], ["Si", 0.3333, 0.8333, 0.1103], ["Si", 0.1667, 1.0, 0.1103], ["Si", 0.3333, 0.3333, 0.1103], ["Si", 0.5, 0.6667, 0.1103], ["Si", 0.5, 0.1667, 0.1103], ["Si", 0.6667, 0.5, 0.1103], ["Si", 0.8333, 0.8333, 0.1103], ["Si", 0.6667, 1.0, 0.1103], ["Si", 0.8333, 0.3333, 0.1103], ["Si", 0.0, 0.6667, 0.1103], ["Si", 0.0, 0.1667, 0.1103], ["C", 0.1667, 0.6667, 0.1241], ["C", 0.3333, 0.0, 0.1241], ["C", 0.1667, 0.1667, 0.1241], ["C", 0.3333, 0.5, 0.1241], ["C", 0.5, 0.8333, 0.1241], ["C", 0.5, 0.3333, 0.1241], ["C", 0.6667, 0.6667, 0.1241], ["C", 0.8333, 0.0, 0.1241], ["C", 0.6667, 0.1667, 0.1241], ["C", 0.8333, 0.5, 0.1241], ["C", 0.0, 0.8333, 0.1241], ["C", 0.0, 0.3333, 0.1241], ["Si", 0.1667, 0.6667, 0.1654], ["Si", 0.3333, 0.0, 0.1654], ["Si", 0.1667, 0.1667, 0.1654], ["Si", 0.3333, 0.5, 0.1654], ["Si", 0.5, 0.8333, 0.1654], ["Si", 0.5, 0.3333, 0.1654], ["Si", 0.6667, 0.6667, 0.1654], ["Si", 0.8333, 0.0, 0.1654], ["Si", 0.6667, 0.1667, 0.1654], ["Si", 0.8333, 0.5, 0.1654], ["Si", 0.0, 0.8333, 0.1654], ["Si", 0.0, 0.3333, 0.1654], ["C", 1.0, 0.5, 0.1791], ["C", 0.1667, 0.8333, 0.1791], ["C", 0.0, 0.0, 0.1791], ["C", 0.1667, 0.3333, 0.1791], ["C", 0.3333, 0.6667, 0.1791], ["C", 0.3333, 0.1667, 0.1791], ["C", 0.5, 0.5, 0.1791], ["C", 0.6667, 0.8333, 0.1791], ["C", 0.5, 1.0, 0.1791], ["C", 0.6667, 0.3333, 0.1791], ["C", 0.8333, 0.6667, 0.1791], ["C", 0.8333, 0.1667, 0.1791], ["Si", 1.0, 0.5, 0.2206], ["Si", 0.1667, 0.8333, 0.2206], ["Si", 0.0, 0.0, 0.2206], ["Si", 0.1667, 0.3333, 0.2206], ["Si", 0.3333, 0.6667, 0.2206], ["Si", 0.3333, 0.1667, 0.2206], ["Si", 0.5, 0.5, 0.2206], ["Si", 0.6667, 0.8333, 0.2206], ["Si", 0.5, 1.0, 0.2206], ["Si", 0.6667, 0.3333, 0.2206], ["Si", 0.8333, 0.6667, 0.2206], ["Si", 0.8333, 0.1667, 0.2206], ["C", 0.1667, 0.6667, 0.2344], ["C", 0.3333, 0.0, 0.2344], ["C", 0.1667, 0.1667, 0.2344], ["C", 0.3333, 0.5, 0.2344], ["C", 0.5, 0.8333, 0.2344], ["C", 0.5, 0.3333, 0.2344], ["C", 0.6667, 0.6667, 0.2344], ["C", 0.8333, 0.0, 0.2344], ["C", 0.6667, 0.1667, 0.2344], ["C", 0.8333, 0.5, 0.2344], ["C", 0.0, 0.8333, 0.2344], ["C", 0.0, 0.3333, 0.2344], ["H", 0.1667, 0.6667, 0.2578], ["H", 0.3333, 0.0, 0.2578], ["H", 0.1667, 0.1667, 0.2578], ["H", 0.3333, 0.5, 0.2578], ["H", 0.5, 0.8333, 0.2578], ["H", 0.5, 0.3333, 0.2578], ["H", 0.6667, 0.6667, 0.2578], ["H", 0.8333, 0.0, 0.2578], ["H", 0.6667, 0.1667, 0.2578], ["H", 0.8333, 0.5, 0.2578], ["H", 0.0, 0.8333, 0.2578], ["H", 0.0, 0.3333, 0.2578], ["Ta", 0.8054, 0.1542, 0.8935], ["O", 0.4522, 0.753, 0.7368], ["O", 0.6534, 0.3329, 0.6348], ["O", 0.3307, 0.946, 0.7119], ["Ta", 0.4761, 0.9935, 0.9234], ["O", 0.5045, 0.5315, 0.6337], ["O", 0.7702, 0.0575, 0.8027], ["O", 0.771, 0.3763, 0.7784], ["Ta", 0.173, 0.0274, 0.9402], ["Ta", 0.5378, 0.0521, 0.7136], ["Ta", 0.2682, 0.3097, 0.8838], ["O", 0.0042, 0.431, 0.7566], ["O", 0.6654, 0.8103, 0.7737], ["Si", 0.7412, 0.9893, 0.7708], ["Si", 0.0101, 0.8219, 0.6498], ["N", 0.662, 0.1788, 0.9151], ["N", 0.569, 0.4578, 0.7834], ["N", 0.3366, 0.4608, 0.9112], ["Ta", 0.66, 0.0148, 0.658], ["O", 0.1685, 0.6423, 0.7257], ["O", 0.0991, 0.8719, 0.7489], ["O", 0.6924, 0.8556, 0.9655], ["O", 0.6788, 0.6816, 0.9178], ["O", 0.1328, 0.3256, 0.8581], ["Si", 0.4886, 0.4871, 0.6994], ["O", 0.5009, 0.8691, 0.814], ["N", 0.9478, 0.3297, 0.9093], ["N", 0.7794, 0.5041, 0.911], ["O", 0.6086, 0.1849, 0.8082], ["N", 0.4871, 0.9947, 0.9623], ["O", 0.4443, 0.3341, 0.8638], ["O", 0.4908, 0.0965, 0.8566], ["Ta", 0.8286, 0.3721, 0.9319], ["O", 0.3549, 0.183, 0.752], ["O", 0.8598, 0.6239, 0.843], ["N", 0.5629, 0.1532, 0.6798], ["N", 0.8244, 0.1667, 0.6369], ["N", 0.4886, 0.4953, 0.963], ["N", 0.7991, 0.9828, 0.9141], ["Ta", 0.1395, 0.7993, 0.7173], ["O", 0.0278, 0.8071, 0.6844], ["Ta", 0.1999, 0.2189, 0.7395], ["Si", 0.1736, 0.5283, 0.7501], ["Si", 0.9536, 0.6925, 0.8126], ["N", 0.5597, 0.5887, 0.7298], ["N", 0.3538, 0.2045, 0.6441], ["O", 0.8522, 0.7092, 0.7893], ["Ta", 0.2198, 0.0128, 0.7863], ["N", 0.8771, 0.4302, 0.6932], ["O", 0.3511, 0.6653, 0.6345], ["O", 0.9962, 0.4734, 0.6362], ["Ta", 0.6722, 0.5416, 0.9437], ["O", 0.3145, 0.1612, 0.965], ["O", 0.1129, 0.1116, 0.7732], ["Si", 0.8351, 0.9968, 0.9508], ["O", 0.9967, 0.3338, 0.808], ["N", 0.8241, 0.2052, 0.852], ["O", 0.6053, 0.2398, 0.7366], ["O", 0.2699, 0.6229, 0.7781], ["Ta", 0.4294, 0.8151, 0.7757], ["O", 0.748, 0.858, 0.7118], ["Si", 0.9338, 0.4208, 0.7885], ["Ta", 0.1875, 0.2307, 0.6718], ["O", 0.8743, 0.0678, 0.748], ["N", 0.4803, 0.6286, 0.6834], ["O", 0.6048, 0.0038, 0.7563], ["N", 0.0612, 0.0996, 0.7057], ["O", 0.8608, 0.6911, 0.6358], ["N", 0.8087, 0.1247, 0.6921], ["O", 0.1899, 0.3504, 0.9644], ["Ta", 0.6859, 0.6357, 0.764], ["O", 0.1534, 0.8628, 0.9641], ["N", 0.9898, 0.9999, 0.962], ["N", 0.3679, 0.1649, 0.8095], ["N", 0.5919, 0.4167, 0.6857], ["N", 0.2282, 0.094, 0.8628], ["O", 0.1059, 0.3564, 0.6842], ["Ta", 0.6289, 0.8147, 0.8958], ["O", 0.0149, 0.9753, 0.638], ["O", 0.6338, 0.9513, 0.869], ["O", 0.9752, 0.0781, 0.8366], ["O", 0.669, 0.3613, 0.9639], ["Si", 0.4945, 0.6676, 0.6483], ["N", 0.3278, 0.3225, 0.6999], ["Ta", 0.7991, 0.6556, 0.8798], ["O", 0.4669, 0.8107, 0.9131], ["Si", 0.3974, 0.1741, 0.8475], ["O", 0.3328, 0.63, 0.9626], ["N", 0.6433, 0.835, 0.6386], ["O", 0.2213, 0.406, 0.7442], ["Si", 0.563, 0.7493, 0.7122], ["O", 0.5481, 0.8915, 0.6929], ["Si", 0.8725, 0.0332, 0.7127], ["Ta", 0.5508, 0.2765, 0.7789], ["O", 0.8253, 0.6648, 0.967], ["O", 0.1603, 0.3117, 0.6351], ["Si", 0.9852, 0.2403, 0.8371], ["O", 0.6596, 0.7074, 0.865], ["N", 0.0922, 0.8725, 0.8174], ["O", 0.3316, 0.9191, 0.7741], ["O", 0.3029, 0.9948, 0.9154], ["Si", 0.5274, 0.2736, 0.6601], ["Ta", 0.9373, 0.3304, 0.6681], ["Ta", 0.7323, 0.425, 0.7154], ["O", 0.5084, 0.003, 0.6335], ["Si", 0.3313, 0.4852, 0.9477], ["O", 0.1668, 0.1619, 0.9132], ["Ta", 0.0473, 0.9602, 0.8515], ["Ta", 0.6332, 0.06, 0.8322], ["N", 0.9583, 0.8356, 0.8863], ["O", 0.9632, 0.4731, 0.9639], ["O", 0.8348, 0.1436, 0.9643], ["O", 0.1515, 0.8268, 0.635], ["O", 0.8123, 0.6002, 0.7356], ["O", 0.0068, 0.5829, 0.8028]]}, "definitions": "The barrier for holes is the channel's valence edge less the insulator's, and that for electrons is the insulator's conduction edge less the channel's. By our own rule, the glass's valence edge passes over one filled level for every 20 anions, which in oxides usually puts it 0.2 to 0.7 eV under the highest, and with nitrogen can put it further. Its conduction edge passes over up to as many empty levels that are spread over fewer than ten atoms.", "run_times": ["r²SCAN and HSE06 on the channel's crystal (8 atoms): 8 s on 16 vCPUs (Intel Xeon).", "melt, quench and vibrations of the glass with PET-MAD, 6 runs (105 atoms): 1,956 to 2,543 s each on 4 vCPUs (AMD EPYC).", "r²SCAN relaxation of the glass in the DFT code, 6 runs (105 atoms): 209 to 774 s each on 16 vCPUs (Intel Xeon).", "levels of the glass in the DFT code, once with HSE06 and twice with dielectric-dependent PBE0, 6 runs (105 atoms): 257 to 499 s each on 16 vCPUs (Intel Xeon).", "melt and quench of the insulator on the channel with PET-MAD, 10 runs (283 atoms): 594 to 4,422 s each on 16 vCPUs (AMD EPYC, Intel Xeon).", "r²SCAN relaxation of the stack in the DFT code, 10 runs (379 atoms): 228 to 555 s each on 16 vCPUs (Intel Xeon)."]}